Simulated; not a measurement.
{"material": "amorphous HfAl₂O₅", "defect": "Se in place of O", "method": "These results are calculated by density functional theory, in the hybrid HSE06 unless a key names another functional. The film is modelled by 6 periodic cells, with no surface, which were chosen from 8 for a low energy and a wide gap. First the learned potential PET-MAD-S 1.6 quenched them from the melt at about 70 K/ps, with springs to keep hot anions from pairing. r²SCAN then aged each by keeping whichever of over 100 local disturbances lowered it, and r²SCAN+rVV10 relaxed it to zero stress. Plain r²SCAN then relaxed its atoms once more. Each site is a random O atom of a cell. The film only relaxes about the defect, and isn't melted or annealed with it, so an impurity that was there during growth may be bonded otherwise. Our plane-wave PAW DFT code relaxed each charge at fixed volume and spin, first in r²SCAN (500 eV) from distorted starts and from the neighbouring charges' structures, and then in HSE06 (450 eV) from the best of those, at the k-point (¼, ¼, ¼), with Γ too for the band edges. Spin–orbit coupling and zero-point motion are left out. Charged cells have Kumagai and Oba's correction, and vertical levels that of Gake et al., both in our own code, with the film's dielectric constants from perturbation theory in r²SCAN, at Γ in one to three of its cells.", "known_error": "In our tests, mostly on vacancies, H and main-group guests in oxides and nitrides, a site's thermodynamic level in HSE06 moved by 0.05 eV in VASP at the same structures (root mean square), by 0.2 in a cell four times as large, and by 0.2 with 60% more starts, which moved a mean of six sites by 0.1. Most hardly moved, and a few by 1 eV or more. Those starts moved HSE06's vertical levels by 0.4 eV, and formation energies in both HSE06 and r²SCAN by 0.2, apart from two sites in Si₃N₄. Where we compared them, HSE06's gaps of such cells lay from about 1.5 eV under measured ones (SiO₂ and AlN) to about 1 over (Nb₂O₅), so whether a level near an edge is in a real film's gap isn't settled.", "check_against_measurements": "In HSE06, eleven vertical levels in amorphous oxides were 0.9 eV from measured absorption, photoemission and detrapping energies (root mean square), which misses our bar of 0.6, though an absorption also has the attraction that these leave out. The error in a change was 1.2 eV, against 2.1 for predicting none. HSE06's thermodynamic levels in two silicate glasses failed against redox potentials in melts: under 80% of pairs were in order, and changes were worse than predicting none. A melt compensates each charge and these cells don't, and the errors follow the defect's charge, by about 1 eV for each unit.", "definitions": "A level is the Fermi level at which two relaxed charges are equal in energy, whatever barrier lies between them. A vertical level keeps the atoms of its first charge, and has no attraction between electron and hole. Each method's edges are its own highest filled and lowest empty levels of the same cell with nothing added. They can be tail states, and they and the film's own traps can lie on the miscoordinated atoms that a fast quench leaves. U is the level at which a charge gains an electron less that at which it loses one. It is given only at sites where every carrier is on or beside the defect, so its mean needn't be the difference of the mean levels. A carrier counts as spread if under about half of it lies in a sphere of 15 atoms' volume. So small a cell can't hold a shallow, hydrogen-like state. A state with no unpaired electron is spin-restricted. Each method has its own state of each charge, which is the lowest that it found, except that one with a spread carrier has to be 0.7 eV lower to count, and one with a carrier trapped elsewhere 0.5 eV. Charges that weren't tried can be lower, as the film itself can trap further carriers. A bond is any contact within 0.45 Å of the covalent radii's sum that no third atom bridges at over 80°. Formation energies have the Fermi level at the method's own valence edge, and exchange atoms with trigonal Se and O₂ molecules. They leave out what the glass itself gained, where undoing the defect shows a gain. An atom's spin or share is that in its Voronoi cell.", "charges_tried": ["+2", "+1", "0", "−1"], "site": "2 of 6", "place_angstrom": [7.01, 5.95, 2.56], "bonds_of_the_O_that_was_there_in_r2scan": "Al at 1.83, Al at 1.83, Al at 1.94 Å", "the_host_cells_atoms_by_number_of_bonds_in_r2scan": {"Al": {"4": 13, "5": 8, "6": 7}, "Hf": {"6": 6, "7": 7, "8": 1}, "O": {"2": 2, "3": 49, "4": 19}}, "structure_before_relaxing_made_from_the_r2scan_host": {"lattice_angstrom": [[10.732, -0.236, -0.228], [-0.23, 10.615, 0.02], [-0.227, 0.023, 10.949]], "positions_angstrom": {"Al1": [4.7, 9.43, 9.65], "Al2": [2.92, 1.14, 8.83], "Al3": [5.49, 3.4, 0.52], "Al4": [5.31, 6.59, 3.25], "Al5": [2.24, 4.52, 8.93], "Al6": [5.73, 9.26, 7.14], "Al7": [6.22, 8.2, 0.74], "Al8": [2.58, 7.55, 4.81], "Al9": [5.25, 9.54, 4.17], "Al10": [9.05, 7.23, 0.06], "Al11": [7.95, 2.32, 3.15], "Al12": [4.5, 2.11, 3.25], "Al13": [7.86, 7.38, 3.32], "Al14": [5.04, 6.18, 6.59], "Al15": [5.91, 1.43, 9.15], "Al16": [9.43, 2.27, 7.7], "Al17": [-0.6, 1.37, 5.15], "Al18": [4.65, 0.27, 1.13], "Al19": [2.67, 4.89, 3.55], "Al20": [5.08, 3.78, 8.22], "Al21": [10.55, 3.86, 3.59], "Al22": [0.62, 2.43, 10.45], "Al23": [8.09, 4.91, 1.52], "Al24": [1.06, 1.83, 2.57], "Al25": [8.66, 4.99, 9.36], "Al26": [5.43, 4.01, 4.84], "Al27": [6.66, 6.83, 8.88], "Al28": [0.74, 5.28, 6.14], "Hf29": [8.53, -0.19, 9.1], "Hf30": [0.55, 10.45, 7.16], "Hf31": [2.9, 3.01, 6.3], "Hf32": [6.69, 1.67, 5.87], "Hf33": [3.79, 6.57, 0.07], "Hf34": [2.6, 7.97, 8.03], "Hf35": [10.46, 7.96, 4.89], "Hf36": [9.47, 9.7, 1.72], "Hf37": [1.23, 9.52, 10.48], "Hf38": [2.37, 10.08, 3.18], "Hf39": [0.43, 5.35, 0.76], "Hf40": [8.85, 2.06, 0.38], "Hf41": [9.8, 7.6, 8.19], "Hf42": [8.47, 5.2, 6.17], "O43": [7.37, 1.32, 10.04], "O44": [5.61, 3.12, 9.79], "O45": [8.56, 1.0, 2.12], "O46": [9.34, 3.96, -0.15], "O47": [6.26, 10.12, 8.63], "O48": [1.96, 6.53, 0.77], "O49": [9.52, 6.05, 1.44], "O50": [4.96, 7.33, 1.59], "O51": [9.13, 8.64, 3.42], "O52": [10.24, 9.81, 8.72], "O53": [1.07, 6.51, 4.94], "O54": [5.51, 7.72, 10.0], "O55": [2.69, 1.59, 3.19], "O56": [4.2, 3.96, 3.42], "O57": [10.38, 6.22, 6.79], "O58": [1.9, 4.11, 4.96], "O59": [4.45, 4.78, 0.48], "O60": [4.18, 9.16, 7.9], "O61": [0.35, -0.11, 5.1], "O62": [10.02, 4.21, 5.24], "O63": [8.95, 3.92, 7.9], "O64": [4.89, 0.15, 2.99], "O65": [1.16, 4.1, 10.24], "O66": [5.64, 5.45, 8.22], "O67": [8.44, 1.53, 4.71], "O68": [5.61, 9.82, 0.44], "O69": [3.46, 6.46, 3.61], "O70": [-0.24, 8.7, 0.62], "O71": [1.09, 4.65, 2.64], "O72": [3.33, 3.12, 8.55], "O73": [2.4, 1.25, 7.08], "O74": [1.44, 8.68, 6.45], "O75": [8.18, 8.29, 9.41], "O76": [8.15, 6.2, 7.97], "O77": [7.16, 3.35, 1.19], "O78": [6.3, 2.51, 3.73], "O79": [7.91, 8.2, 1.21], "O80": [7.03, 3.76, 5.82], "O81": [9.57, 8.8, 6.56], "O82": [0.73, 0.12, 2.37], "O83": [0.29, 2.5, 1.15], "O84": [4.73, 2.02, 1.36], "O85": [9.45, 0.06, -0.01], "O86": [5.92, 10.25, 5.67], "O87": [3.42, 6.95, 6.39], "O88": [2.99, 6.09, 9.05], "O89": [5.65, 2.14, 7.56], "O90": [9.93, 6.18, 9.88], "O91": [-0.16, 1.77, 6.82], "O92": [1.49, 4.33, 7.38], "O93": [4.53, 2.18, 5.2], "O94": [6.24, 8.18, 3.67], "O95": [9.89, 1.83, 9.33], "O96": [4.4, 0.63, 9.7], "O97": [8.98, 3.76, 2.75], "O98": [2.82, 10.04, 1.22], "O99": [1.99, 10.06, 8.61], "O100": [8.11, 1.12, 7.39], "O101": [6.15, 7.59, 7.14], "O102": [7.46, 5.95, 10.43], "O103": [1.76, 1.18, 10.21], "O104": [3.13, 8.56, 10.18], "O105": [1.31, 8.53, 3.74], "O106": [0.9, 7.92, 9.18], "O107": [0.13, 2.37, 3.92], "O108": [3.63, 9.02, 4.52], "O109": [5.69, 5.81, 4.9], "O110": [8.69, 6.62, 4.74], "O111": [4.43, 4.34, 6.48], "Se112": [7.01, 5.95, 2.56]}}, "gap_in_hse06_ev": 5.89, "gap_in_r2scan_ev": 4.81, "levels": [{"charges": "+2/+1", "above_valence_edge_in_hse06_ev": 1.69, "below_conduction_edge_in_hse06_ev": 4.19, "above_valence_edge_in_r2scan_ev": 0.74}, {"charges": "+1/0", "above_valence_edge_in_hse06_ev": 1.84, "below_conduction_edge_in_hse06_ev": 4.04, "above_valence_edge_in_r2scan_ev": 1.08}, {"charges": "0/−1", "above_valence_edge_in_hse06_ev": 5.55, "below_conduction_edge_in_hse06_ev": 0.34, "above_valence_edge_in_r2scan_ev": 4.61, "notes_on_hse06": ["Here a carrier lies mainly on the film's atoms beyond the defect's first neighbours at charge −1, in a trap that the film has anyway or that the defect made."]}], "vertical_levels": [{"from_charge": "+2", "to_charge": "+1", "above_valence_edge_in_hse06_ev": 4.36, "below_conduction_edge_in_hse06_ev": 1.53}, {"from_charge": "+1", "to_charge": "+2", "above_valence_edge_in_hse06_ev": -0.25, "below_conduction_edge_in_hse06_ev": 6.13, "notes_on_hse06": ["Here it lies within the valence band."]}, {"from_charge": "+1", "to_charge": "0", "above_valence_edge_in_hse06_ev": 3.22, "below_conduction_edge_in_hse06_ev": 2.67}, {"from_charge": "0", "to_charge": "+1", "above_valence_edge_in_hse06_ev": 0.57, "below_conduction_edge_in_hse06_ev": 5.31}], "u_by_charge_in_hse06_ev": {"+1": 0.15}, "states_in_hse06": [{"charge": "+2", "unpaired_electrons": 0, "carriers": "on or beside the defect", "lowest_of_the_charges_tried_at_fermi_levels": "below 1.69 eV", "formation_energy_in_r2scan_ev": 2.62, "correction_included_in_hse06_ev": 0.86, "bonds_of_the_added_Se": "O at 1.91, Al at 2.44, Al at 2.48 Å", "new_bonds_between_anions": ["O50–Se112 at 1.91 Å"], "other_minima": [{"uncorrected_energy_over_this_in_hse06_ev": 0.17, "unpaired_electrons": 0}, {"uncorrected_energy_over_this_in_hse06_ev": 0.83, "unpaired_electrons": 2}], "unpaired_electrons_tried_in_either_method": [0, 2], "starts": {"HSE06": 3, "r²SCAN": 12}, "largest_force_ev_per_angstrom": 0.045, "relaxed_positions_of_atoms_that_moved_over_0.15_angstrom": {"Al4": [4.86, 7.16, 3.77], "Al8": [2.44, 7.57, 4.89], "Al9": [5.31, 9.74, 4.18], "Al13": [7.86, 7.57, 3.37], "Al14": [4.94, 6.25, 6.77], "Al23": [8.31, 4.71, 1.04], "Al26": [5.24, 4.23, 4.93], "Hf32": [6.66, 1.78, 5.78], "Hf33": [3.89, 6.5, -0.05], "O48": [2.12, 6.48, 0.79], "O50": [5.34, 7.03, 1.74], "O69": [3.24, 6.48, 3.62], "O77": [7.25, 3.16, 1.06], "O78": [6.31, 2.22, 3.64], "O80": [6.92, 3.92, 5.63], "O94": [6.3, 8.39, 3.66], "O105": [1.37, 8.66, 3.86], "O108": [3.89, 8.71, 4.36], "O109": [5.46, 6.06, 5.06], "Se112": [6.54, 5.71, 2.41]}}, {"charge": "+1", "unpaired_electrons": 1, "carriers": "on or beside the defect", "lowest_of_the_charges_tried_at_fermi_levels": "above 1.69 eV and below 1.84 eV", "formation_energy_in_r2scan_ev": 3.36, "correction_included_in_hse06_ev": 0.3, "bonds_of_the_added_Se": "Al at 2.37, Al at 2.43, Al at 2.64 Å", "atoms_with_most_spin": [{"atom": "Se112", "spin": 0.72}, {"atom": "O50", "spin": 0.11, "from_the_added_atom_angstrom": 2.7, "bonds": "Al at 1.77, Al at 1.86, Hf at 2.14 Å"}], "unpaired_electrons_tried_in_either_method": [1], "starts": {"HSE06": 1, "r²SCAN": 13}, "largest_force_ev_per_angstrom": 0.049, "relaxed_positions_of_atoms_that_moved_over_0.15_angstrom": {"Al4": [4.86, 7.15, 3.55], "Al9": [5.32, 9.7, 4.16], "Al13": [7.86, 7.54, 3.37], "Al14": [4.94, 6.28, 6.73], "Al23": [8.33, 4.66, 1.11], "Al26": [5.28, 4.3, 4.88], "Hf32": [6.64, 1.78, 5.76], "Hf40": [8.91, 1.92, 0.34], "O50": [4.94, 7.42, 1.71], "O59": [4.61, 4.82, 0.49], "O69": [3.21, 6.43, 3.61], "O77": [7.25, 3.09, 1.08], "O78": [6.3, 2.22, 3.64], "O80": [6.92, 3.93, 5.62], "O94": [6.33, 8.4, 3.63], "O97": [9.02, 3.65, 2.6], "O105": [1.37, 8.65, 3.89], "O108": [3.88, 8.7, 4.3], "O109": [5.43, 6.11, 5.0], "Se112": [6.72, 5.53, 2.61]}}, {"charge": "0", "unpaired_electrons": 0, "lowest_of_the_charges_tried_at_fermi_levels": "above 1.84 eV and below 5.55 eV", "formation_energy_in_r2scan_ev": 4.44, "bonds_of_the_added_Se": "Al at 2.35, Al at 2.37, Al at 2.57, Al at 2.58 Å", "unpaired_electrons_tried_in_either_method": [0], "starts": {"HSE06": 1, "r²SCAN": 10}, "largest_force_ev_per_angstrom": 0.053, "relaxed_positions_of_atoms_that_moved_over_0.15_angstrom": {"Al4": [4.88, 7.14, 3.45], "Al9": [5.32, 9.7, 4.17], "Al13": [7.82, 7.46, 3.57], "Al14": [4.95, 6.27, 6.73], "Al23": [8.31, 4.67, 1.18], "Al26": [5.51, 4.47, 4.71], "Hf32": [6.6, 1.77, 5.77], "Hf40": [8.92, 1.93, 0.38], "O45": [8.61, 0.86, 2.13], "O50": [4.81, 7.56, 1.67], "O56": [4.17, 3.9, 3.57], "O61": [0.2, -0.13, 5.16], "O69": [3.24, 6.41, 3.61], "O77": [7.24, 3.09, 1.13], "O78": [6.29, 2.27, 3.69], "O80": [6.96, 3.92, 5.67], "O93": [4.47, 1.94, 5.23], "O94": [6.34, 8.43, 3.59], "O97": [9.09, 3.56, 2.55], "O105": [1.39, 8.62, 3.87], "O108": [3.87, 8.71, 4.29], "O109": [5.46, 6.24, 5.01], "O110": [8.62, 6.78, 4.99], "Se112": [6.75, 5.52, 2.72]}}, {"charge": "−1", "unpaired_electrons": 1, "carriers": "some trapped elsewhere in the film", "lowest_of_the_charges_tried_at_fermi_levels": "above 5.55 eV", "formation_energy_in_r2scan_ev": 9.05, "correction_included_in_hse06_ev": -0.07, "bonds_of_the_added_Se": "Al at 2.33, Al at 2.37, Al at 2.40, Al at 2.60 Å", "atoms_with_most_spin": [{"atom": "Hf38", "spin": 0.57, "from_the_added_atom_angstrom": 6.2, "bonds": "O at 1.95, O at 2.11, O at 2.14, O at 2.21, O at 2.28, O at 2.37 Å"}], "other_minima": [{"uncorrected_energy_over_this_in_hse06_ev": 0.22, "unpaired_electrons": 1}], "unpaired_electrons_tried_in_either_method": [1], "starts": {"HSE06": 3, "r²SCAN": 10}, "largest_force_ev_per_angstrom": 0.013, "relaxed_positions_of_atoms_that_moved_over_0.15_angstrom": {"Al4": [4.85, 7.12, 3.44], "Al8": [2.47, 7.43, 4.81], "Al13": [7.84, 7.49, 3.48], "Al14": [4.9, 6.2, 6.67], "Al19": [2.62, 4.75, 3.49], "Al23": [8.35, 4.66, 1.15], "Al26": [5.7, 4.37, 4.39], "Hf30": [0.54, 10.58, 7.25], "Hf32": [6.54, 1.8, 5.78], "Hf35": [10.35, 8.02, 5.07], "Hf40": [8.9, 1.91, 0.35], "O50": [4.82, 7.55, 1.64], "O53": [0.92, 6.54, 4.99], "O61": [0.08, -0.16, 5.29], "O69": [3.18, 6.37, 3.53], "O74": [1.1, 8.65, 6.81], "O77": [7.26, 3.09, 1.12], "O80": [6.93, 3.95, 5.69], "O81": [9.26, 8.73, 6.69], "O83": [0.27, 2.33, 1.12], "O87": [3.27, 7.01, 6.42], "O93": [4.47, 2.0, 5.2], "O94": [6.34, 8.4, 3.61], "O97": [9.08, 3.6, 2.58], "O105": [1.38, 8.69, 4.16], "O106": [0.93, 7.93, 9.37], "O108": [3.9, 8.6, 4.2], "O109": [5.38, 6.09, 4.93], "O110": [8.58, 6.72, 4.9], "O111": [4.33, 4.4, 6.6], "Se112": [6.76, 5.57, 2.6]}}]}